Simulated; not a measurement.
{"material": "amorphous Ta₅₃Si₂₁Al₁₃Ti₁₃ oxide", "family": "optical oxide films and glasses", "design": {"base": "Ta", "second": "Al", "second_percent": 13, "third": "Ti", "third_percent": 13, "fourth": "Si", "fourth_percent": 21}, "nominal_atomic_percent": {"Al": 4.06, "O": 68.75, "Si": 6.56, "Ta": 16.56, "Ti": 4.06}, "method": "One cell of this glass, which learned potentials quenched from the melt and DFT then relaxed. One cell's values scatter about the glass's. Springs kept the hot anions from pairing. So fast a quench leaves more disorder than a real glass has, and the composition may really crystallise or unmix. VASP then calculated the cells in r²SCAN+rVV10 at one k-point, without spin. A learned potential proposes how the ions follow a strain or a field, and directions in which it slides are pinned. That can leave one cell's modulus a fifth too high. The moduli are Voigt's averages, an upper bound. Neighbours are counted within 1.32 times the cation's usual distance to its three nearest anions, and their means are over the cations. The mean bond length averages each kind of bond's median. The formation energy is from the elements' crystals and molecules, with no correction. The electrons' responses are plain r²SCAN's. The spectrum is of independent electrons on a finer mesh, with the empty bands raised by HSE06's shift. Tauc's line is fitted where α is 30,000 to 200,000 per cm, and no gap is given where it ends well below the cells' lowest transitions. The index is at 633 nm, from ε∞ in a finite field, with that spectrum's dispersion.", "check_against_measurements": {"summary": "Against measurements on dense films and bulk glasses of oxides and oxynitrides, this method's mean error, and its root-mean-square error in a change, were: density 1% low and 5% (45 cases); Young's modulus 18% low and 21% (29 cases); index 1% high and 3% (34 cases); dielectric constant κ 3% low and 37% (76 cases); Tauc gap 13% low and 23% (31 cases, and 1 with no value). Over amorphous materials of all sorts, they were 1% high and 2% for 50 bond lengths, and 1% high and 13% for 53 coordination numbers. No formation energy or thermal conductivity was compared.", "properties": {"density": {"bar": "met", "least_change_taken_as_resolved": "12%"}, "Young's modulus": {"bar": "missed, with an error in a change of 21% (23% among films), against a bar of 11% and 64% for predicting no change", "least_change_taken_as_resolved": "26%"}, "refractive index": {"bar": "missed, with an error in a change of 4.1% among films, against a bar of 3.5% and 19% for predicting no change", "least_change_taken_as_resolved": "7%"}, "dielectric constant κ": {"bar": "missed, with an error in a change of 37% (45% among films), against a bar of 15% and 90% for predicting no change", "least_change_taken_as_resolved": "57%"}, "Tauc gap": {"bar": "missed, with an error in a change of 23%, against a bar of 9% and 39% for predicting no change", "least_change_taken_as_resolved": "26%"}, "mean bond length": {"bar": "missed, with an error in a change of 2.7% among films, against a bar of 2% and 22% for predicting no change", "least_change_taken_as_resolved": "4%"}, "mean coordination number": {"bar": "missed, with an error in a change of 13% (15% among films), against a bar of 10% and 69% for predicting no change", "least_change_taken_as_resolved": "17%"}}}, "atoms_in_the_cell": {"Al": 4, "O": 66, "Si": 6, "Ta": 16, "Ti": 4}, "density_g_per_cm3": 5.547, "youngs_modulus_gpa": 84.65, "mean_coordination": 5.067, "mean_bond_length_angstrom": 1.869, "formation_energy_ev_per_atom": -3.053, "static_dielectric_constant": 11.806, "refractive_index": 1.931, "tauc_gap_ev": 4.588, "bulk_modulus_gpa": 61.591, "shear_modulus_gpa": 33.302, "electronic_dielectric_constant": 3.6, "hse06_gap_between_levels_at_gamma_ev": 4.599, "failures": [], "structure_from_the_learned_potential": {"cubic_cell_side_angstrom": 11.004, "positions_angstrom": {"Al": [[0.427, 9.477, 1.994], [10.815, 9.254, 4.741], [5.818, 3.829, 5.488], [3.317, 10.24, 0.068]], "O": [[2.699, 2.529, 2.298], [2.707, 0.169, 7.8], [4.721, 4.685, 9.385], [1.467, 1.97, 4.624], [3.426, 10.496, 3.916], [7.056, 0.381, 5.098], [6.7, 9.986, 7.809], [1.661, 8.295, 7.681], [5.834, 4.941, 6.901], [4.462, 9.51, 1.23], [9.911, 6.083, 10.467], [4.703, 10.952, 9.96], [6.607, 9.291, 10.846], [0.406, 10.702, 3.364], [6.445, 6.881, 1.274], [6.063, 10.621, 3.046], [1.696, 6.395, 9.737], [6.371, 1.317, 8.721], [2.467, 9.316, 9.848], [2.125, 9.405, 1.552], [10.715, 1.306, 0.076], [8.727, 6.068, 5.743], [5.991, 4.525, 3.889], [7.743, 3.325, 2.045], [2.547, 7.533, 3.767], [8.206, 5.934, 3.066], [0.083, 2.131, 2.414], [8.513, 2.619, 10.533], [8.81, 1.187, 7.129], [3.477, 6.28, 7.665], [2.225, 4.785, 3.814], [4.143, 7.134, 10.529], [6.522, 6.68, 9.196], [8.222, 4.639, 8.312], [9.842, 1.359, 4.622], [3.767, 2.657, 8.577], [1.092, 6.145, 1.508], [4.488, 8.667, 8.129], [10.677, 7.923, 5.837], [10.681, 5.657, 4.046], [8.901, 3.82, 4.51], [1.945, 4.11, 7.568], [10.234, 4.003, 0.821], [10.483, 9.78, 0.598], [0.587, 10.324, 6.026], [5.103, 4.76, 1.241], [1.766, 3.726, 10.973], [2.468, 0.808, 0.181], [0.157, 8.229, 3.214], [8.741, 0.797, 2.173], [5.017, 1.037, 6.544], [10.846, 4.106, 9.226], [7.123, 2.759, 6.097], [4.594, 2.008, 4.112], [7.937, 9.136, 2.37], [5.133, 8.118, 3.147], [3.999, 3.722, 5.781], [6.401, 7.619, 6.555], [8.565, 10.926, 10.066], [9.137, 9.739, 4.598], [5.031, 9.633, 5.725], [7.356, 4.983, 0.023], [10.989, 5.798, 7.217], [10.579, 3.276, 6.719], [10.925, 10.556, 9.039], [8.872, 7.281, 7.834]], "Si": [[10.157, 10.843, 10.452], [0.223, 1.25, 3.813], [0.352, 4.313, 7.686], [9.119, 5.388, 4.283], [9.916, 6.857, 6.669], [5.636, 8.941, 7.034]], "Ta": [[2.887, 3.107, 4.107], [3.448, 8.92, 2.923], [7.234, 6.253, 7.586], [3.824, 4.486, 7.641], [8.038, 10.682, 3.515], [4.353, 0.988, 8.358], [6.758, 4.928, 2.252], [8.885, 4.483, 10.032], [6.261, 8.704, 1.651], [5.453, 5.789, 10.656], [9.231, 2.434, 1.24], [1.477, 2.163, 0.884], [0.638, 5.383, 10.84], [5.081, 0.24, 4.631], [3.03, 7.717, 8.995], [1.195, 10.068, 7.733]], "Ti": [[9.183, 2.581, 5.853], [6.827, 10.575, 9.627], [7.091, 1.088, 6.969], [1.108, 6.437, 3.287]]}}, "structure_relaxed_by_dft": {"cubic_cell_side_angstrom": 10.977, "positions_angstrom": {"Al": [[0.413, 9.404, 1.952], [10.798, 9.193, 4.701], [5.818, 3.853, 5.489], [3.276, 10.197, 0.087]], "O": [[2.63, 2.587, 2.29], [2.683, 0.221, 7.754], [4.744, 4.734, 9.347], [1.432, 1.941, 4.62], [3.42, 10.507, 3.892], [7.041, 0.393, 5.115], [6.668, 9.992, 7.777], [1.66, 8.284, 7.617], [5.844, 4.962, 6.893], [4.463, 9.546, 1.259], [9.897, 6.05, 10.502], [4.67, 10.909, 9.939], [6.585, 9.257, 10.818], [0.382, 10.622, 3.346], [6.441, 6.899, 1.271], [6.093, 10.593, 3.063], [1.681, 6.404, 9.719], [6.351, 1.326, 8.727], [2.426, 9.322, 9.789], [2.12, 9.345, 1.518], [10.669, 1.295, 0.045], [8.723, 6.024, 5.729], [5.989, 4.529, 3.889], [7.727, 3.326, 2.044], [2.51, 7.562, 3.82], [8.194, 5.943, 3.055], [0.066, 2.073, 2.401], [8.468, 2.62, 10.51], [8.799, 1.174, 7.114], [3.428, 6.265, 7.622], [2.243, 4.793, 3.882], [4.129, 7.177, 10.504], [6.549, 6.727, 9.191], [8.204, 4.64, 8.291], [9.754, 1.291, 4.565], [3.773, 2.677, 8.622], [1.164, 6.09, 1.533], [4.484, 8.638, 8.112], [10.725, 7.838, 5.769], [10.663, 5.589, 4.015], [8.869, 3.776, 4.464], [1.936, 4.046, 7.553], [10.284, 3.933, 0.83], [10.459, 9.73, 0.553], [0.57, 10.29, 5.984], [5.08, 4.793, 1.236], [1.792, 3.711, 10.87], [2.444, 0.804, 0.212], [0.122, 8.162, 3.164], [8.707, 0.769, 2.13], [5.008, 1.045, 6.544], [10.798, 4.069, 9.204], [7.117, 2.77, 6.101], [4.571, 2.014, 4.083], [7.959, 9.139, 2.372], [5.118, 8.091, 3.146], [4.014, 3.707, 5.789], [6.418, 7.629, 6.52], [8.522, 10.909, 10.035], [9.101, 9.647, 4.647], [4.981, 9.609, 5.703], [7.352, 4.992, 0.045], [10.975, 5.752, 7.206], [10.541, 3.235, 6.682], [10.871, 10.54, 8.981], [8.892, 7.29, 7.793]], "Si": [[10.116, 10.811, 10.401], [0.206, 1.203, 3.801], [0.346, 4.263, 7.667], [9.098, 5.352, 4.259], [9.928, 6.821, 6.635], [5.617, 8.927, 7.008]], "Ta": [[2.864, 3.087, 4.105], [3.436, 8.909, 2.928], [7.239, 6.268, 7.573], [3.81, 4.476, 7.631], [8.07, 10.666, 3.56], [4.324, 1.0, 8.36], [6.743, 4.944, 2.237], [8.869, 4.462, 10.007], [6.263, 8.732, 1.679], [5.453, 5.843, 10.638], [9.197, 2.409, 1.251], [1.434, 2.176, 0.851], [0.659, 5.356, 10.837], [5.075, 0.254, 4.635], [3.0, 7.702, 8.956], [1.19, 10.061, 7.694]], "Ti": [[9.136, 2.554, 5.822], [6.781, 10.546, 9.614], [7.071, 1.094, 6.992], [1.126, 6.406, 3.315]]}}, "run_times": ["melt and quench on the learned potential PET-MAD-S 1.6 (with VASP's single points, to correct its pressure), 6 runs (96 to 99 atoms): 6,638 to 7,207 s each on 4 vCPUs (AMD EPYC).", "r²SCAN+rVV10 relaxation in VASP, 6 runs (96 to 99 atoms): 743 to 1,677 s each on 16 vCPUs (AMD EPYC, Intel Xeon).", "r²SCAN response to a field in VASP, 4 runs (96 to 99 atoms): 965 to 2,321 s each on 16 vCPUs (AMD EPYC, Intel Xeon).", "r²SCAN+rVV10 force constants in VASP, 4 runs (96 to 99 atoms): 542 to 884 s each on 16 vCPUs (AMD EPYC).", "r²SCAN+rVV10 elastic constants in VASP, 6 runs (96 to 99 atoms): 1,264 to 1,607 s each on 16 vCPUs (AMD EPYC).", "HSE06 levels in VASP, 4 runs (96 to 99 atoms): 148 to 257 s each on 16 vCPUs (AMD EPYC).", "r²SCAN optical spectrum in VASP, 4 runs (96 to 99 atoms): 462 to 820 s each on 16 vCPUs (AMD EPYC).", "r²SCAN response to a field in VASP (again, by damped steps, as the Born charges had missed their sum rule) (96 atoms): 2,369 s on 16 vCPUs (AMD EPYC)."]}